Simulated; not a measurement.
{"formula": "Ag2HgSnTe3S", "space_group": "Cm", "property": "point defect", "of": {"defect": "Fe on Sn's site"}, "method": {"name": "HSE06 supercell at one k-point, with the atoms held where r²SCAN+rVV10 left them after a search in PBEsol, and corrected for its size", "program": "VASP 6.6.1, with our DFT code for the band gap and the permittivities, our DFT code for the step to the valence-band top, and pydefect 0.10.1 for the correction", "known_error": "Twelve levels of V to Ni in five semiconductors, none an oxide or halide, lay 0.2 eV too near the valence band on average and up to 0.75. Any check of this hybrid's levels against measurement, here or in the notes, used r²SCAN's step from the supercell's highest filled level to the valence-band top. None was repeated with the hybrid's own step, which is used here. That step is calculated in our DFT code, and is taken to be the same in VASP. At its one k-point the perfect supercell has relaxed to a structure that differs by 0.07 Å (root mean square) from the crystal's own cell. The band edges are that cell's, and the supercell's may differ, so the levels' places in the gap are less sure."}, "notes": ["Where Fe has a partly filled d or f shell, its levels are less sure, since its structures and spins come from semilocal functionals, and a hybrid too can misplace such a shell.", "Only the nearest neighbours are listed, so longer bonds may be left out.", "The remaining notes are on the crystal's structure and ground state.", "The ground state's two gaps alone don't show whether spin–orbit coupling has inverted the bands.", "r²SCAN+rVV10 puts Cu's and Ag's filled d levels too high, so such a compound's gap is typically 0.6 to 1.1 eV too narrow, and can close."], "caution": "Some of these results are doubtful; see the notes after them.", "values": {"host_band_gap_eV": 0.55, "stable_charges": [0, -1], "transition_levels": [{"charges": "0/-1", "above_valence_band_eV": null, "below_conduction_band_eV": null}]}, "structure": {"cell": {"a": 8.739, "b": 8.94, "c": 7.628, "beta": 124.69}, "sites": [["Ag", "4b", 0, 0.219, 0], ["Hg", "2a", 0.5279, 0, 0.4713], ["Sn", "2a", 0.0243, 0, 0.4622], ["Te", "2a", 0.6351, 0, 0.1879], ["Te", "4b", 0.1214, 0.2446, 0.7298], ["S", "2a", 0.1451, 0, 0.2423]], "relaxed_in": "r²SCAN+rVV10", "starting_structure": "a calculated one from the Open Quantum Materials Database"}, "ground_state": {"method": "r²SCAN+rVV10", "program": "our DFT code", "energy_above_hull_meV_per_atom": 46, "magnetic_order": "none"}, "notes_on_the_results": {"notes": ["Charges from +2 to −4 were calculated, in a supercell of 48 atoms whose images lie 11.8 Å apart. There, at one mean-value k-point, away from Γ, VASP relaxed 34 defect structures with PBEsol, and then, with r²SCAN+rVV10, the best at each charge that the defect held. A relaxation stops, often at its first step in the second functional, once it is predicted to gain under 4 meV more in the first or 8 meV in the second, and that gain is counted. One that runs out of steps may have up to 50 meV left. The size correction (after Kumagai and Oba) uses a static permittivity of 12.9 to 16.4 by axis, from our DFT code's perturbation theory with r²SCAN. That functional gives this crystal a direct gap of only 0.28 eV, so the permittivity is a rough one, from a coarse k-mesh that avoids the points of high symmetry.", "VASP then ran HSE06 on four of the defect's structures and on the perfect cell, with the atoms held. Those are the states that were stable in r²SCAN or might become so, with any other spin that lay lowest in PBEsol but that neither of the two could hold, and the hybrid hasn't tested any other charge. The valence-band top is the perfect cell's highest level, moved by HSE06's own step from its k-point to the true top, and the gap of 0.6 eV is HSE06's by our DFT code. These values leave out spin–orbit coupling, which narrows the ground state's gap by 0.10 eV. The step from the perfect cell's highest filled level to the valence-band top is 0.23 eV, by two HSE06 runs in our DFT code on r²SCAN+rVV10's structures: the perfect supercell at its one k-point, and the crystal's own cell on a k-mesh. Having only one k-point shifts that level, usually downwards through the exact exchange, and counting the step from it cancels that error.", "A carrier is widely spread in the hybrid. In so small a cell its exchange with itself and the size correction then make its level too deep, so that isn't settled. In our tests such acceptors came out 0.15 to 0.35 eV deeper than measured.", "As the Fermi level rises through the gap, the defect's charge goes from 0 to −1. (0/−1) isn't settled, and came out 0.01 eV above the valence-band top and 0.54 eV below the conduction-band bottom. No positive state was found to be stable in the gap.", "Counting from the valence-band top, the study from r²SCAN+rVV10's energies, in the same gap, has (0/−1) at 0.00 eV.", "At a charge of −1, with five unpaired electrons and 84% of the atoms' spin on one Fe, it has 1 S at 2.24 Å and 3 Te at 2.60 to 2.64 Å, where Sn had 1 S at 2.44 Å and 3 Te at 2.77 to 2.80 Å. At a charge of 0, with four unpaired electrons and 87% of the atoms' spin on one Fe, it has 1 S at 2.23 Å and 3 Te at 2.59 to 2.64 Å, where Sn had 1 S at 2.44 Å and 3 Te at 2.77 to 2.80 Å.", "In HSE06 some of the charge is in a band at a charge of +2, so that state is left out.", "At a charge of −2, HSE06 leaves a force of 0.9 eV/Å, net of any in the perfect cell, on an atom of a localised state that misses being stable by 0.02 eV, so that state might gain up to some tenths of an eV by relaxing. At a charge of 0 a carrier has a wide orbital, which in so small a cell gains up to 0.09 eV too much by exchange with itself, so it may be bound that much less."]}, "run_times": {"this_property": ["Our DFT code, r²SCAN single point, 2 runs (8 atoms): 10 s (36 k-points) and 34 s (144 k-points) on 4 vCPUs (Intel Xeon).", "Our DFT code, r²SCAN single point with band energies (8 atoms, 100 k-points, bands at 147 k-points): 38 s on 16 vCPUs (Intel Xeon).", "Our DFT code, r²SCAN single point with band energies, 3 runs (8 atoms, 100 k-points): from 17 s (bands at 15 k-points) to 20 s (bands at 20 k-points) on 4 vCPUs, summing to 56 s.", "Our DFT code, HSE06 single point with band energies, 2 runs (8 atoms, 75 k-points): 3.3 min (bands at 5 k-points) and 3.8 min (bands at 4 k-points) on 16 vCPUs (AMD EPYC).", "Our DFT code, HSE06 single point (8 atoms, 75 k-points): 2.4 min on 16 vCPUs (AMD EPYC).", "Our DFT code, r²SCAN single point with band energies (8 atoms, 75 k-points, bands at 4 k-points): 21 s on 4 vCPUs (AMD EPYC).", "Our DFT code, r²SCAN DFPT permittivity and Born charges with their ground state (8 atoms, 32 k-points): 2.2 min on 16 vCPUs (AMD EPYC).", "Our DFT code, r²SCAN DFPT Γ-point phonons with their ground state (8 atoms, 32 k-points): 12 min on 16 vCPUs (AMD EPYC).", "pydefect, finite-size charge corrections, 41 runs: 2 to 3 s each on 4 vCPUs, summing to 83 s.", "Our DFT code, HSE06 single point of the perfect supercell for the step to the valence-band top (48 atoms, 1 k-point): 46 s on 16 vCPUs (Intel Xeon).", "Our DFT code, HSE06 single point with band edges for the step to the valence-band top (8 atoms, 100 k-points): 20 s on 16 vCPUs (Intel Xeon).", "Its runs, timed or not, include those on the perfect crystal, and the semilocal search for the defect's structures."]}}